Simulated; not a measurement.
{"formula": "Ba2Au3Ga4Si", "space_group": "P-4m2", "property": "relaxed structure and formation energy", "method": {"name": "r²SCAN", "program": "our DFT code", "known_error": "On alloys and other crystals with few anions or none in our tests, it missed measured formation enthalpies by 0.05 eV per atom and volumes by 1.5% on average. Its competing phases and elements may have used any of our builds. Put on one zero, their energies agreed within 0.13 meV per atom in nine of ten, but about one magnetic run in fifty ended in another state."}, "notes": ["A learned potential took the relaxation's first steps, and DFT finished it. No distortion of lower symmetry was looked for, except any that an order of spins or orbitals brings, so the crystal may be unstable against one.", "The values with spin–orbit coupling rest on a further run, with no atom moved. All the others leave it out. In our tests on six compounds, our DFT code and VASP differed by 0.01 eV per atom on average in the coupling's effect on the formation energy.", "The hull is built from a list of measured and predicted phases of these elements, in the same method. Most of those were relaxed by a learned potential and then loosely by DFT, which in a few left the potential's cell as it was.", "In our tests the cohesive energies of 22 transition metals missed by 0.4 eV per atom on average, and a compound carries its elements' errors in proportion.", "The states at the Fermi level are averaged over about 0.1 eV.", "A label such as Au1 counts that element's sites, in the structure's order.", "The formation energy is relative to bcc Ba, fcc Au, α-Ga and diamond Si.", "Our list of phases has no other structure of this formula, so none was compared."], "structure": {"cell": {"a": 4.583, "c": 10.701}, "sites": [["Ba", "2g", 0, 0.5, 0.2482], ["Au", "1a", 0, 0, 0], ["Au", "2g", 0, 0.5, 0.6252], ["Ga", "1c", 0.5, 0.5, 0.5], ["Ga", "1d", 0, 0, 0.5], ["Ga", "2g", 0, 0.5, 0.8734], ["Si", "1b", 0.5, 0.5, 0]], "relaxed_in": "r²SCAN", "before_relaxation": {"source": "a calculated one from the Alexandria database", "space_group": "P-4m2", "cell": {"a": 4.679, "c": 10.627}, "sites": [["Ba", "2g", 0, 0.5, 0.2473], ["Au", "1a", 0, 0, 0], ["Au", "2g", 0, 0.5, 0.625], ["Ga", "1c", 0.5, 0.5, 0.5], ["Ga", "1d", 0, 0, 0.5], ["Ga", "2g", 0, 0.5, 0.8756], ["Si", "1b", 0.5, 0.5, 0]]}}, "values": {"formation_energy_eV_per_atom": -0.548, "energy_above_hull_meV_per_atom": 38, "cohesive_energy_eV_per_atom": 3.58, "band_gap_eV": 0.0, "states_at_fermi_level_per_eV_per_atom": 0.51, "unenhanced_sommerfeld_coefficient_mJ_per_K2_per_mol_of_atoms": 1.21, "density_g_per_cm3": 8.66, "volume_Å3_per_atom": 22.47, "magnetic_order": "none", "formation_energy_with_spin_orbit_eV_per_atom": -0.561, "band_gap_with_spin_orbit_eV": 0.0, "states_at_fermi_level_with_spin_orbit_per_eV_per_atom": 0.51, "dimensions_of_bonding": 3, "is_polar": false, "nearest_neighbours_Å": {"Au–Ga": 2.65, "Ga–Si": 2.66, "Ba–Ga": 3.49}, "neighbours": {"Ba": "8 Ga (4 at 3.49 and 4 at 3.54 Å), 6 Au at 3.51 Å and 2 Si at 3.51 Å", "Au1": "4 Ga at 2.66 Å, 4 Si at 3.24 Å and 4 Ba at 3.51 Å", "Au2": "5 Ga (4 at 2.65 and 1 at 2.66 Å) and 4 Ba at 3.51 Å", "Ga1 and Ga2": "4 Au at 2.65 Å, 4 Ga at 3.24 Å and 4 Ba at 3.54 Å", "Ga3": "3 Au at 2.66 Å, 2 Si at 2.66 Å and 4 Ba at 3.49 Å", "Si": "4 Ga at 2.66 Å, 4 Au at 3.24 Å and 4 Ba at 3.51 Å [distorted cuboctahedron]"}, "lowest_mixture_of_other_formulas": [{"formula": "BaAuGa3", "space_group": "Cmcm", "share_of_atoms": 0.667, "formation_energy_eV_per_atom": -0.594, "structure_is_by_analogy": true}, {"formula": "BaAu3Si", "space_group": "P4/nmm", "share_of_atoms": 0.263, "formation_energy_eV_per_atom": -0.612, "structure_is_from": "OQMD"}, {"formula": "Ba4Au3Si20", "space_group": "Pm-3n", "share_of_atoms": 0.051, "formation_energy_eV_per_atom": -0.325, "structure_is_from": "the Materials Project"}, {"formula": "Ba2AuSi3", "space_group": "Fddd", "share_of_atoms": 0.02, "formation_energy_eV_per_atom": -0.658, "structure_is_by_analogy": true}], "energy_above_that_mixture_meV_per_atom": 38}, "notes_on_the_results": {"notes": ["No lower state came from starting with parallel spins."]}, "run_times": {"relaxation_and_ground_state": ["The learned potential PET-MAD, first guess at the structure, which DFT may not use (10 atoms): 14 s on 4 vCPUs (AMD EPYC).", "Our DFT code, r²SCAN single point, 5 runs (10 atoms): from 15 s (144 k-points, light settings) to 25 s (384 k-points) on 4 vCPUs (AMD EPYC), summing to 1.7 min.", "Our DFT code, r²SCAN relaxation (10 atoms, 192 k-points, 5 steps): 11 s on 16 vCPUs (AMD EPYC).", "Our DFT code, r²SCAN single point with band energies (10 atoms, 196 k-points, bands at 121 k-points): 16 s on 16 vCPUs (AMD EPYC).", "Our DFT code, r²SCAN single point with density of states (10 atoms, 147 k-points, 1,176-point k-mesh for the density of states): 19 s on 16 vCPUs (AMD EPYC).", "Our DFT code, r²SCAN+SOC single point with density of states (10 atoms, 147 k-points, 1,176-point k-mesh for the density of states): 50 s on 16 vCPUs (AMD EPYC).", "Together these used 33 vCPU-minutes."]}}